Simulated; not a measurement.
{"material": "amorphous Zn₄₆Sn₂₃In₁₇W₁₄ oxide", "nominal_atomic_percent": {"In": 6.55, "O": 61.46, "Sn": 8.86, "W": 5.39, "Zn": 17.73}, "how_its_cells_were_made": "The learned potential PET-MAD-S 1.6 cooled 6 melts of about 99 atoms (starting temperature 3100 to 3600 K) at 69 to 79 K/ps, with its pressure corrected to DFT's, to 45% of their starting temperature, and then to 300 K in a few ps. VASP, in r²SCAN+rVV10 without spin, then relaxed each glass's atoms and volume at 0 K. Springs kept the hot anions from pairing. So fast a quench leaves more disorder than a real glass has, and the composition may really crystallise or unmix.", "cells": 6, "density": {"method": "The volume that VASP's r²SCAN+rVV10 gave after the learned potential's quench.", "known_error": "It was 4% from the measured density (root mean square) in 45 oxide glasses and dense films.", "g_per_cm3": 6.44}, "thermal_conductivity": {"method": "Calculated by the harmonic theory of Allen and Feldman, in r²SCAN+rVV10 without spin, by our plane-wave PAW DFT code. That relaxed each cell's atoms again at its volume, to 0.003 eV/Å, and found its force constants by perturbation theory, at 500 eV and Γ. They were interpolated to 4×4×4 wavevectors, with the long-ranged forces of the Born charges. A mode's diffusivity sums its couplings to the others by the heat flux, and we gave that sum's delta function a Gaussian's standard deviation of 0.93 to 1 meV, which is four spacings of the lower half of the modes. The modes have Bose–Einstein statistics, and the structure is frozen at every temperature. Anharmonicity, the long free paths of sound waves, any electrons' heat and a film's interfaces are left out.", "known_error": "It usually reads low, and it failed its check on films. For about 55 bulk oxide glasses at room temperature, it gave a median 0.8 of the measured value, and 0.65 to 1.1 for eight in ten. About a quarter of those were measured as diffusivities, which we multiplied by our own heat capacities. For 19 oxide and nitride films the median was 0.8 too, but that range was 0.5 to 1.6, and it predicted the changes between one laboratory's films no better than assuming none. In–Zn and In–Ga–Zn oxides read 0.45 to 0.75, and no oxide of Hf or Zr could be checked. Other temperatures are nearly unchecked, and the cold values can be much lower still, as Si₃N₄'s was at 100 K.", "numerical_tests": "In tests on three to fourteen oxide cells each, other k-points, a higher cutoff or HSE06 moved the value at 300 K by under 2%. Twice the atoms moved Al₂O₃'s by 2%, and SiO₂'s by −1 ± 8%. VASP's force constants, with our own sum, agreed within 3% in two cells.", "at_300_k_w_per_m_k": 0.71, "its_standard_error_over_the_cells": 0.02, "by_cell_at_300_k_w_per_m_k": {"1": 0.7, "2": 0.645, "3": 0.76, "4": 0.714, "5": 0.751, "6": 0.689}, "thermal_diffusivity_at_300_k_mm2_per_s": 0.282, "by_temperature_w_per_m_k": {"100 K": 0.411, "150 K": 0.533, "200 K": 0.615, "250 K": 0.671, "300 K": 0.71, "400 K": 0.758, "500 K": 0.784, "600 K": 0.8}}, "minimum_thermal_conductivity": {"method": "Cahill and Pohl's formula, for comparison, with the speeds of sound from Voigt's averages of VASP's r²SCAN+rVV10 elastic constants. For those a learned potential proposed how the ions follow a strain.", "known_error": "For about 75 oxides and nitrides, the value at 300 K was a median 1.0 times the measured one, and 0.7 to 1.6 for eight in ten. Such cells' Young's moduli average about a fifth under the measured ones, so the speeds are probably a tenth low.", "longitudinal_and_transverse_speeds_km_per_s": [4.65, 2.35], "at_300_k_w_per_m_k": 0.87, "at_high_temperature_w_per_m_k": 0.95}, "thermodynamics": {"method": "Our harmonic sums over the same r²SCAN+rVV10 modes of our DFT code, at constant volume.", "known_error": "They weren't checked against measurements. They leave out anharmonicity, expansion, the glass transition and the configurational entropy.", "heat_capacity_j_per_g_k": {"100 K": 0.182, "150 K": 0.259, "200 K": 0.317, "250 K": 0.359, "300 K": 0.391, "400 K": 0.431, "500 K": 0.454, "600 K": 0.468}, "vibrational_entropy_at_300_k_j_per_k_and_mole_of_atoms": 22.1, "zero_point_energy_mev_per_atom": 64.4}, "vibrations": {"method": "Our sums over the same harmonic r²SCAN+rVV10 modes and Allen–Feldman diffusivities of our DFT code, with the cells pooled. A participation ratio is 1 where all atoms share a mode's energy equally.", "known_error": "They weren't checked against measurements. In four cells of various glasses, VASP's wavenumbers agreed within about 5 cm⁻¹ (root mean square). So small a cell describes the lowest band poorly, and overstates a localised mode's participation ratio.", "columns": ["per cent of the modes", "their mean diffusivity in mm²/s", "per cent of the conductivity at 300 K", "their mean participation ratio at Γ", "per cent of the infrared intensity at Γ, by the Born charges of every cell"], "by_wavenumber_per_cm": {"0 to 100": [12.4, 0.449, 25.3, 0.27, 1.6], "100 to 200": [21.5, 0.343, 32.4, 0.36, 6.3], "200 to 300": [16.9, 0.252, 17.4, 0.38, 11.5], "300 to 400": [12.1, 0.194, 8.5, 0.28, 16.8], "400 to 500": [10.9, 0.201, 7.0, 0.21, 21.3], "500 to 600": [9.9, 0.197, 5.2, 0.18, 14.4], "600 to 700": [8.2, 0.16, 2.8, 0.14, 11.4], "700 to 800": [4.4, 0.139, 1.1, 0.09, 8.8], "800 to 900": [2.4, 0.088, 0.3, 0.05, 6.3], "900 to 1000": [1.4, 0.019, 0.0, 0.04, 1.4], "1000 to 1100": [0.1, 0.017, 0.0, 0.01, 0.2]}}, "dielectric_response": {"method": "Perturbation theory in r²SCAN+rVV10 by our DFT code, on a shifted 2×2×2 mesh, with the ions' part from the harmonic modes at Γ. One soft mode can dominate that part in a cell, so these are medians over every cell.", "known_error": "These weren't themselves checked against measurements. In 356 oxide cells both constants were a median 2% above those of a method in VASP, whose static constant erred by about 25% against measured oxides. That one was 1.6 to 1.8 times too high for five of nine films with much La or Zr, and only 0.4 to 0.6 of the four highest measured constants, those of Nb₂O₅, SrTa₂O₆, LaLuO₃ and a bismuth borate.", "electronic_dielectric_constant": 4.26, "static_dielectric_constant": 16.1, "mean_born_charges_e": {"In": 3.38, "O": -2.08, "Sn": 4.04, "W": 5.52, "Zn": 2.24}}, "run_times": ["r²SCAN+rVV10 relaxation, perturbation theory with a field and Allen–Feldman sums in our DFT code, 6 runs (96 to 103 atoms): 394 to 621 s each on 16 vCPUs (AMD EPYC)."]}